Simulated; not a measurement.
{"step": "AlH3(N(CH3)3)* → AlH2(N(CH3)3)* + H*", "covered_by": "Cl*, 6 in the cell, or 5.6 a nm²", "face": "RuAl(100)", "about": "Part of a network of reactions for the thermal atomic layer deposition of RuAl on itself. The slab was cut from the crystal at rev-vdW-DF2's lattice (a = 2.993 Å), and is 8.8 Å thick, with its lowest 57% of atoms held and Al outermost. In rev-vdW-DF2 it had the lowest surface energy of 8 endings of 5 low-index faces that aren't polar, each in its smallest cell, at chemical potentials midway between those of the film's equilibria with its two neighbouring solids. In rev-vdW-DF2's tests of this slab with Cl, CO and an adatom, a finer k-mesh than the energies' moved an energy of adsorption by up to 0.02 eV (0.9%), a wider cell (where the site was the same) by 0.02 eV (0.9%), and more held layers by 0.02 eV (1.2%), where the percentages are of those energies' mean size.", "method": "Plane-wave PAW DFT in our DFT code. rev-vdW-DF2 made the structures and vibrations, from starts that learned potentials proposed, and r²SCAN+rVV10, optB88-vdW and RPBE are single points on those structures. optB88-vdW is close kin to rev-vdW-DF2, so their agreement shows little. RPBE has no dispersion, so it binds large fragments too weakly, to the slab and to each other. A star marks what is adsorbed. Energies are electronic, with no zero-point energy unless they say so. PET-MAD ran with D3 dispersion. The slab is Al48Ru36, with its lowest 48 atoms held, in a cell of 1.07 nm² by 27.5 Å, with a dipole correction. Its k-mesh is 2×2 shifted for structures and 3×3 for energies, which are extrapolated from a Gaussian smearing of 0.2 eV. Each energy had a search for lower electronic states. rev-vdW-DF2's also tested for a magnet, and the other methods have spin only where it found one. In a bond or a structure the slab's atoms are marked (s) and the layer's (l), and z is from the slab's highest atom under the layer alone. Atoms count as bonded within 1.22 times the sum of their covalent radii plus 0.1 Å, and hollows of different stacking aren't told apart. Wavenumbers are with the slab held still, so by the reduced mass the stretch of a bond to one of its atoms is too low, by up to about half where that atom is much the lighter. The layer is held still too, so the stretch of a heavy atom's bond to one of its light atoms can be several times too low. The layer's copies are spectators, and whatever the equation names is added to them. Every structure has that same count, which stay whole on the slab but are arranged anew, and its energy is taken against the layer alone, as its own search arranged it, which needn't be the lowest way. What is added can squeeze the spectators into the rest of a small cell, which can cost more than on a wide face at this coverage. Only a metal atom that is added, bare or in a complex, may bond to spectators, and not if one of its ligands is their like. Any other bond to one counts as another species, and so as another step. Whether such a layer would form, or last at a process's temperature, isn't tested here. Each reactant and product is at its lowest found, in a cell of its own with the whole layer. But AlH3(N(CH3)3)* was sought by landing the free molecule, so a lower form may lie behind a barrier. A path may pass through such a form, and the values still count from the given one.", "the_layer_alone_in_rev-vdW-DF2": {"copies_by_their_bonds": {"Cl to 1 Al": 3, "Cl to 2 Al": 3}}, "search": "The learned potential PET-MAD began 18 scans and 40 guesses with the bonds half made, tried tops in 96 further arrangements of the spectators, and refined the lowest. DFT tried 1 of its lowest paths, and a lower one may exist. Moves between sites, of the spectators too, are taken to be faster than the step.", "known_errors": ["Against 15 barriers of small molecules on Ru, Rh, Ir and NiAl, derived from measurements (three are those of functionals that match molecular beams, one of them RPBE), the mean absolute error was 0.41 eV (46% of the mean size) in rev-vdW-DF2, 0.50 (55%) in r²SCAN+rVV10, 0.35 (39%) in optB88-vdW and 0.16 (18%) in RPBE. On average rev-vdW-DF2 put the 7 from the gas 0.56 eV (77%) too low, the 5 splittings on the surface 0.29 eV (31%) too low and the 3 recombinations 0.28 eV (22%) too high. In rev-vdW-DF2, 29 differences between them of over 0.2 eV (0.87 on average) were 58% off, and 86% had the right sign. So rev-vdW-DF2 missed our pass mark (0.2 eV and 25%, with differences under 50% off and 85% right in sign). RPBE met it. Trends between faces are barely tested. No measured case had a halogen, a precursor or a large ligand, or was on Mo or a silicide.", "In all 26 whole reactions that were checked against tabulated enthalpies (of metal halides, carbonyls and RuO₄), all four methods put the way from the gaseous precursor to the film too far uphill, by a mean 1.6 to 1.9 eV a molecule (47% to 57% of the mean size). Their spread doesn't show this error, and how it's shared among the steps is unknown.", "That check is of clean faces. Among spectators only two values were checked, water's binding among O on Ru and CO's barrier to burning among O on Rh (with 0.44 of a layer, against the measured 0.5), and the mean absolute error was 0.18 eV (20% of the mean size) in rev-vdW-DF2, 0.33 (37%) in r²SCAN+rVV10, 0.18 (21%) in optB88-vdW and 0.27 (30%) in RPBE. These are too few for a pass.", "A lower arrangement may exist. A fragment that is no step's reactant has seldom had such a start.", "Of 161 random states and tops on covered faces, a search twice as long from another seed found one lower by over 0.1 eV for 29 (18%), by 1.12 eV at most, and only a higher one for 25. It found one for 1 of the 2 that had none.", "In 14 random cases with no spin in the narrower cells, VASP's r²SCAN+rVV10 gave the saddles' heights over their two ends within 0.008 eV of this program's on average (1.0% of their mean size), and 0.04 eV at worst."], "outcome": "The top is a saddle that was converged on DFT's forces, with a negative curvature along its mode. DFT relaxations from its two sides gave the structures before and after it. Those could stop at 0.05 eV/Å, so either may be a shelf and no true minimum.", "top_above_the_reactants_eV": {"covered": {"rev-vdW-DF2": 0.6, "r²SCAN+rVV10": 0.45, "optB88-vdW": 0.66, "RPBE": 0.68, "range": "0.23 eV, 38% of their mean size (0.21 eV without RPBE)"}, "clean": {"rev-vdW-DF2": 0.88, "r²SCAN+rVV10": 1.01, "optB88-vdW": 0.86, "RPBE": 0.84}}, "top_above_the_free_molecule_eV": {"covered": {"rev-vdW-DF2": -2.57, "r²SCAN+rVV10": -3.08, "optB88-vdW": -2.56, "RPBE": -1.35, "range": "1.73 eV, 72% of their mean size (0.52 eV without RPBE)", "signs": "agree"}, "clean": {"rev-vdW-DF2": -1.23, "r²SCAN+rVV10": -1.32, "optB88-vdW": -1.21, "RPBE": -0.44}}, "rise_of_the_top_from_the_clean_face_eV": {"rev-vdW-DF2": -1.34, "r²SCAN+rVV10": -1.76, "optB88-vdW": -1.35, "RPBE": -0.91, "range": "0.85 eV, 63% of their mean size (0.42 eV without RPBE)", "signs": "agree"}, "rates": {"about": "By transition-state theory, at kT/h over the highest in free energy of the top and the two sides, with no tunnelling, diffusion or count of equivalent paths. Where two fragments meet, a constant is per site, and is to be multiplied by both coverages. The adsorbate's atoms vibrate harmonically on a rigid slab, with imaginary modes and those under 50 cm⁻¹ raised to that, which understates the entropy of what is loosely bound. They leave out the layer's own vibrations and the entropy of its arrangements. The products apart have no energy here, so no rise to them is counted.", "°C": [200, 300, 400], "forward": {"rev-vdW-DF2_zero_point_change_to_the_top_eV": 0.0, "rev-vdW-DF2_prefactor_over_the_top_at_300_°C_per_s": "4.6e+12", "log10_rate_constant_per_s": {"rev-vdW-DF2": [6.3, 7.4, 8.2], "r²SCAN+rVV10": [7.8, 8.7, 9.3], "optB88-vdW": [5.6, 6.8, 7.7], "RPBE": [5.4, 6.7, 7.6], "range": [2.4, 2.0, 1.7], "range_without_RPBE": [2.2, 1.9, 1.6]}}, "from_the_gas": {"about": "Of an ideal gas that is trapped at every collision, and then either leaves or takes this step, on 15 sites a nm². It assumes a free way to where the path begins, which may be a ready hole in the layer, so the real chance may be orders of magnitude lower.", "collisions_per_site_and_s_at_10_Pa": [8600.0, 7800.0, 7200.0], "log10_chance_per_collision_if_the_way_in_is_free": {"rev-vdW-DF2": [0.0, 0.0, 0.0], "r²SCAN+rVV10": [0.0, 0.0, 0.0], "optB88-vdW": [0.0, 0.0, 0.0], "RPBE": [0.0, 0.0, 0.0], "range": [0.0, 0.0, 0.0], "range_without_RPBE": [0.0, 0.0, 0.0]}}}, "in_rev-vdW-DF2": {"apart": {"AlH3(N(CH3)3)*": "Al to 4 Al and 1 Ru; H to 1 Al (×3); Al to a spectator's Cl", "H*": "H to 1 Ru"}, "along_the_path": {"before": {"eV_against_the_top_on_the_structures_mesh": -0.42, "parting_Al1–H16_Å": 1.9, "bonded": "Al to 2 Al; H to 1 Al (×2); H to 1 Ru; Al to a spectator's Cl (×2)"}, "top": {"eV_against_the_top_on_the_structures_mesh": 0.0, "parting_Al1–H16_Å": 2.51, "bonded": "Al to 2 Al; H to 1 Al (×2); H to 2 Al and 1 Ru; Al to a spectator's Cl (×2)"}, "after": {"eV_against_the_top_on_the_structures_mesh": -0.13, "parting_Al1–H16_Å": 2.94, "bonded": "Al to 2 Al and 1 Ru; H to 1 Al (×2); H to 2 Al and 2 Ru; Al to a spectator's Cl (×2)"}}, "at_the_top": {"bonds_to_the_slab_Å": {"Al1–Al(s)": [2.83, 2.84], "H15–Al(s)": [1.73], "H16–Ru(s)": [1.67], "H16–Al(s)": [1.81, 1.81], "H17–Al(s)": [1.74]}, "own_bonds_Å": {"Al1–N6": 2.08, "C2–N6": 1.49, "N6–C7": 1.5, "N6–C11": 1.49, "Al1–H15": 1.7, "Al1–H17": 1.72}, "bader_charge_e": 0.03, "bader_charges_e": {"Al1": 2.26, "C2": 0.29, "N6": -1.12, "C7": 0.26, "C11": 0.27}, "work_function_eV": {"the_layer_alone": 5.76, "with_it": 3.82}, "wavenumbers_cm-1": "614i 65 83 99 133 199 211 250 296 305 305 323 329 418 422 518 636 733 798 959 971 1033 1086 1088 1215 1216 1218 1221 1260 1395 1396 1407 1429 1433 1434 1437 1458 1461 1466 1473 1574 1620 2937 2940 2945 3018 3027 3034 3049 3064 3069", "to_the_nearest_spectators_Å": ["Al1–Cl(l) 2.35", "Al1–Cl(l) 2.38", "H10–Cl(l) 2.67"], "structure_Å": "Al1 0.00 0.00 1.92; C2 -0.55 -0.08 4.88; H3 -0.15 -0.18 5.90; H4 -1.34 -0.82 4.72; H5 -0.96 0.93 4.74; N6 0.55 -0.30 3.90; C7 1.68 0.62 4.24; H8 1.35 1.66 4.16; H9 2.00 0.42 5.27; H10 2.52 0.46 3.55; C11 1.04 -1.71 4.04; H12 1.89 -1.87 3.37; H13 0.24 -2.41 3.79; H14 1.37 -1.87 5.08; H15 1.61 0.42 1.55; H16 -1.29 0.86 -0.05; H17 0.19 -1.67 1.56; Al(s) 1.81 0.65 -0.15; Al(s) 0.12 -1.93 -0.16; Ru(s) -0.37 0.23 -1.30; Al(s) -0.60 2.53 -0.08; Al(s) -2.60 -0.39 -0.09; Cl(l) -0.49 2.27 2.24; Cl(l) -2.32 -0.45 2.23; Cl(l) 4.29 -0.94 2.14"}}, "doubts": ["The barrier to getting through the layer from the gas has no estimate here, and may be what limits this step."], "run_times": ["a search for a fragment's layers with the learned potential PET-MAD (104 atoms): 2,814 s on 16 vCPUs (AMD EPYC).", "anneals by molecular dynamics, and relaxations with a learned potential, and not DFT (90 atoms): 114 s on one shared H100.", "relaxations with a learned potential, and not DFT (90 atoms): 2 s on one shared H100.", "rev-vdW-DF2 relaxation of a slab in our DFT code, 5 runs (90 atoms): 55 to 66 s each on 16 vCPUs (AMD EPYC).", "rev-vdW-DF2 single point on a slab in our DFT code, with a search for lower electronic states, 4 runs (90 to 107 atoms): 28 to 356 s each on 16 vCPUs (AMD EPYC, Intel Xeon).", "a search for a fragment's poses with the learned potential PET-MAD (101 atoms): 1,274 s on 16 vCPUs (AMD EPYC).", "a search for a step's saddles with the learned potential PET-MAD, 2 runs (101 to 107 atoms): 1,326 to 1,950 s each on 16 vCPUs (AMD EPYC).", "a search for a fragment's poses among spectators with the learned potential PET-MAD (107 atoms): 1,486 s on 16 vCPUs (Intel Xeon).", "rev-vdW-DF2 search for a saddle and its ends in our DFT code, with the learned potential PET-MAD choosing the steps (107 atoms): 471 s on 16 vCPUs (Intel Xeon).", "r²SCAN+rVV10 single point on a slab in our DFT code, with a search for lower electronic states, 2 runs (90 to 107 atoms): 253 to 257 s each on 16 vCPUs (Intel Xeon).", "optB88-vdW single point on a slab in our DFT code, with a search for lower electronic states, 2 runs (90 to 107 atoms): 83 to 125 s each on 16 vCPUs (Intel Xeon).", "RPBE single point on a slab in our DFT code, with a search for lower electronic states, 2 runs (90 to 107 atoms): 25 to 61 s each on 16 vCPUs (AMD EPYC).", "rev-vdW-DF2 force constants of an adsorbate by finite differences in our DFT code, 3 runs (107 atoms): 381 to 707 s each on 16 vCPUs (AMD EPYC, Intel Xeon)."]}